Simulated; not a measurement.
{"formula": "Ti3CBi", "space_group": "Cmcm", "property": "plasma frequency and Fermi velocity", "method": {"name": "r²SCAN", "program": "The DFT code and BoltzTraP2 26.3.1", "known_error": "In our tests on 28 metals, its plasma frequencies missed the measured ones by 13% in the median and were mostly too high, most of all in the magnets Fe and FeSn, at 1.7 and 2.6 times the measured."}, "notes": ["BoltzTraP2 interpolated the bands from 599 irreducible k-points. The sums over the Fermi surface are at 300 K, without spin–orbit coupling. The plasma frequency is Drude's, unscreened. All electrons are taken to have one mean free path λ, which isn't calculated. Correlations that make electrons heavier are left out."], "structure": {"cell": {"a": 3.267, "b": 11.87, "c": 8.336}, "sites": [["Ti", "4c", 0, 0.0362, 0.25], ["Ti", "8f", 0, 0.3897, 0.0472], ["C", "4a", 0, 0, 0], ["Bi", "4c", 0, 0.742, 0.25]], "relaxed_in": "r²SCAN", "starting_structure": "a calculated one from the Open Quantum Materials Database"}, "values": {"plasma_frequency_eV": 3.0, "rms_fermi_velocity_1e5_m_per_s": 3.15, "resistivity_times_mean_free_path_1e-16_ohm_m2": 18.0, "lowest_plasma_frequency_eV": 1.78, "highest_plasma_frequency_eV": 4.03, "resistivity_times_mean_free_path_along_best_axis_1e-16_ohm_m2": 10.4, "resistivity_times_mean_free_path_along_worst_axis_1e-16_ohm_m2": 45.5}, "ground_state": {"method": "r²SCAN", "program": "dft", "energy_above_hull_meV_per_atom": 0, "magnetic_order": "none"}, "notes_on_the_results": {"notes": ["The plasma frequency is 4.03 eV along a, 2.77 along c and 1.78 along b, with a root mean square of 3.00. On their own k-mesh, these sums have 0.56 states per eV and atom at the Fermi level.", "The resistivity times λ is 10.4 × 10⁻¹⁶ Ω m² along a, 20.4 along c and 45.5 along b, with a harmonic mean of 18.0."]}, "run_times": {"this_property": ["r²SCAN single point with band energies, 5 runs (10 atoms, 288 k-points): from 7 s (bands at 96 k-points) to 23 s (bands at 599 k-points) on 16 vCPUs (AMD EPYC), summing to 64 s.", "BoltzTraP2, band interpolation and Boltzmann transport, 3 runs (10 atoms, 9 bands): from 4 s (599 irreducible k-points) to 5 s (238 irreducible k-points) on 4 vCPUs (AMD EPYC), summing to 14 s.", "Together these used 18 vCPU-minutes."]}}